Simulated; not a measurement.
{"title": "First ligand exchange, on hydroxylated α-Al₂O₃(0001), with 15.3 bridging OH per nm²: P(NMe₂)₃ binds at O–H and loses NMe₂ as HNMe₂", "sort": "first ligand exchange", "process": "Steps of this sort occur in a precursor's half-cycle of atomic layer deposition. These molecules and this surface are one of many combinations that were calculated for comparison, and need not be a working process.", "equation": "O–H* + P(NMe₂)₃ → O–P(NMe₂)₂* + HNMe₂", "notation": "A star marks what is bound to the surface. NMe₂ is dimethylamido.", "surface": "hydroxylated α-Al₂O₃(0001), with 15.3 bridging OH per nm²", "molecules": ["P(NMe₂)₃, tris(dimethylamino)phosphine", "HNMe₂, dimethylamine"], "series": [{"series": "on several surfaces: P(NMe₂)₃ binds at X–H and loses NMe₂ as HNMe₂", "what_changes": "the surface", "here": "hydroxylated α-Al₂O₃(0001), with 15.3 bridging OH per nm²"}, {"series": "on hydroxylated α-Al₂O₃(0001), with 15.3 bridging OH per nm²: M(NMe₂)₃ binds at O–H and loses NMe₂ as HNMe₂", "what_changes": "the central atom M", "here": "P"}, {"series": "on hydroxylated α-Al₂O₃(0001), with 15.3 bridging OH per nm²: PL₃ binds at O–H and loses L as HL", "what_changes": "the ligand L", "here": "NMe₂"}], "method": {"slab": "The slab was cut from the bulk crystal, with 4 Al–O₃–Al layers, of which the lowest is held. Each outer Al was replaced by three H. Its back is bare and relaxed. The cell has r²SCAN+rVV10's own lattice constants. For this record DFT relaxed all but the 35 held atoms of the slab's 154 (Al₄₉H₂₁O₈₄), in a periodic cell of 12.58 by 12.58 Å at 120° (1.37 nm²) that is 25 Å high. Any DFT that went into making the slab beforehand, as for its lattice constants, was done in our DFT code, another plane-wave PAW code.", "dft": "Plane-wave PAW DFT in VASP 6.6.1, with a cutoff of 500 eV, the Γ point alone, Gaussian smearing of 0.01 eV and a dipole correction. Each gas is one molecule in a box, at the same cutoff. The PAW datasets are VASP's Al, C_GW_new, H_GW, N_GW_new, O_GW_new and P_h, whose projectors are applied in real space on slabs. Structures were converged on r²SCAN+rVV10's own forces, to 0.03 eV/Å unless a doubt says otherwise, by our optimiser, in which a learned potential only chooses the next point. Each energy is then a single point from a fresh start, with its total moment held at a whole number. Where a closed shell on a slab had orbitals that polarise easily, or a narrow gap, a start with opposed moments was tried too, and a triplet if that won, if the gap was narrow or, in r²SCAN+rVV10, if one atom had filled and empty levels close together. A molecule with a small gap was tried at other total moments. Other methods began from r²SCAN+rVV10's moments, and on a slab kept an open shell's total. The lowest state is given, and that search can miss a lower one. The values in HSE06-D3(BJ), rev-vdW-DF2 and RPBE are such single points on r²SCAN+rVV10's structures, and not those methods' own minima or saddles. RPBE has no dispersion term, so can put a state that dispersion binds, as it does a large adsorbed molecule, far too high. Short launches in RPBE start each run, seed its spins, and print the charges of r²SCAN+rVV10's orbitals, which they then hold still. Their energies and forces, of which VASP can warn, aren't used.", "search": "Paths were searched with the potential PET-MAD (PET-MAD-S 1.6, learned from r²SCAN without spin), with D3(BJ) added. From 18 choices of reacting atoms it relaxed 160 poses with the bonds half made, tried to climb from 32 of them to saddles, and drove the bonds from 20 other starts, and found 17 paths, repeats included. The choices were of these sorts: at an OH bonded to two Al, with that group's own hydrogen; at an OH bonded to two Al, with the proton of a neighbour, an OH bonded to two Al. A second learned potential made 179 further searches for saddles and relaxed 200 poses of the adsorbed gas. The path that is given began as the second potential's proposal. 4 of the lowest paths were then tried in DFT. The record gives one that runs downhill from the gas if there is one, and otherwise the lowest, preferring those without side reactions. Each saddle has a negative curvature in DFT, and was followed down on both sides. A lower path, or another reaction altogether, may exist. Any barrier between the gas and the path's start wasn't searched for in DFT.", "zero_point_terms": "They are harmonic, from the vibrations of 16 atoms at and around the reacting bonds, with all the others held. Each is for r²SCAN+rVV10's own states, and needn't suit a method whose value is between others. None is given for a value whose free molecule isn't wholly among those atoms. DFT's are from central differences of 0.03 Å, which soften the turning of an X–H, so that a free H₂'s or HF's reads up to about 200i cm⁻¹. "}, "known_errors": ["This sort of step missed our check against measurements. Against 4 measured apparent activation energies, of silanes with silica's OH and of water with Al–CH₃, with zero-point terms added, r²SCAN+rVV10 was off by 0.27 eV on average (31% of their mean size), and too low in 2. On the same structures the error was 0.26 eV (30%) in HSE06-D3(BJ), 0.28 eV (33%) in rev-vdW-DF2, 0.48 eV (56%) in RPBE. Of 5 differences over 0.3 eV between those cases, r²SCAN+rVV10 had the right sign in 3, and was off by 0.45 eV (55%) on average. One reference was measured in supercritical CO₂, and one is our slope through two measured rates. No barrier of a metal precursor, or on a nitride, was checked. As a rough test of energies, one molecule's ligand exchanges in r²SCAN+rVV10 released this share of a whole cycle's measured heat, which includes the film's condensation: 72% for Al₂O₃. These checks, and any counts of repeated searches, are from calculations in our DFT code, another code. On our DFT code's structures for 81 cases, VASP's barriers and energies differed from that code's by a mean 0.016 eV in r²SCAN+rVV10 (1.4% of their mean size), by 0.009 eV or less in HSE06-D3(BJ) and RPBE (under 1%), and by 0.031 eV in rev-vdW-DF2 (3%). In the 38 quickest of 64 cases that were repeated whole, r²SCAN+rVV10's values differed by a median 0.013 eV (1%). But three of those searches ended with another path or site, and had values up to fourfold, or 1.5 eV, apart.", "In 97 random steps of this kind, searched with one potential, a second search with twice the tries found a path more than 0.1 eV lower, or one with no barrier, in 16, where barriers averaged 0.9 eV. Three slower ones hadn't ended, and neither search can find a mechanism that wasn't among its routes.", "In our DFT code, a finer k-mesh moved barriers and reaction energies by under 0.01 eV on average (under 1%), and by 0.17 eV at most.", "Energies are electronic ones, extrapolated to no smearing, with no zero-point, thermal or entropy terms and no spin–orbit coupling. They hold for this slab and coverage, and the slab's size wasn't varied for this case."], "doubts": ["Some of these results are doubtful; see the notes after them."], "reacting_bonds": {"site_and_mechanism": "at an OH bonded to two Al, with that group's own hydrogen", "bonds_to_form": ["H135–N166", "P155–O114"], "bonds_to_break": ["O114–H135"], "bonds_free_to_break_or_stay": ["P155–N166"]}, "outcome": "One saddle was found on the path.", "values": [{"quantity": "barrier", "definition": "The energy of the saddle less that of the adsorbed complex. The path itself starts 0.18 eV above the latter, and no barrier between those two was calculated.", "eV": {"r²SCAN+rVV10": 2.23, "HSE06-D3(BJ)": 2.45, "rev-vdW-DF2": 2.07, "RPBE": 2.95}, "agreement": "The slab's 3 methods with dispersion span 0.38 eV, or 17% of r²SCAN+rVV10's value.", "zero_point_term_to_add_eV": {"r²SCAN+rVV10": 0.0}}, {"quantity": "saddle's energy from the gas", "definition": "The energy of the saddle less that of the reactants apart. It's negative where the saddle lies below the gas's level.", "eV": {"r²SCAN+rVV10": 1.39, "HSE06-D3(BJ)": 1.48, "rev-vdW-DF2": 1.31, "RPBE": 3.2}, "agreement": "The slab's 3 methods with dispersion agree on the sign, and span 0.17 eV, or 12% of r²SCAN+rVV10's value. RPBE, without dispersion, has the same sign as r²SCAN+rVV10."}, {"quantity": "reverse barrier", "definition": "The energy of the saddle less that of the path's end.", "eV": {"r²SCAN+rVV10": 2.4, "HSE06-D3(BJ)": 2.67, "rev-vdW-DF2": 2.24, "RPBE": 2.53}, "agreement": "The slab's 3 methods with dispersion span 0.43 eV, or 18% of r²SCAN+rVV10's value.", "zero_point_term_to_add_eV": {"r²SCAN+rVV10": 0.04}}, {"quantity": "largest rise", "definition": "Each method's own largest rise from one state to a later one, between the reactants and the products, among the states that it calculated. In r²SCAN+rVV10 it's from the adsorbed complex to the saddle.", "eV": {"r²SCAN+rVV10": 2.23, "HSE06-D3(BJ)": 2.45, "rev-vdW-DF2": 2.07, "RPBE": 3.2}, "agreement": "The slab's 3 methods with dispersion span 0.38 eV, or 17% of r²SCAN+rVV10's value.", "zero_point_term_to_add_eV": {"r²SCAN+rVV10": 0.0}}, {"quantity": "adsorption energy", "definition": "The energy of the adsorbed complex less that of the reactants apart. It's negative where the gas binds, before it reacts. Only places near the reacting sites were searched.", "eV": {"r²SCAN+rVV10": -0.84, "HSE06-D3(BJ)": -0.97, "rev-vdW-DF2": -0.76, "RPBE": 0.26}, "agreement": "The slab's 3 methods with dispersion agree on the sign, and span 0.21 eV, or 25% of r²SCAN+rVV10's value. RPBE, without dispersion, has the opposite sign to r²SCAN+rVV10."}, {"quantity": "reaction energy", "definition": "The energy of the products apart less that of the reactants apart. It's negative where the step releases energy. The surface after was relaxed from this path's end, and may not be in its lowest form.", "eV": {"r²SCAN+rVV10": -0.48, "HSE06-D3(BJ)": -0.63, "rev-vdW-DF2": -0.41, "RPBE": 0.56}, "agreement": "The slab's 3 methods with dispersion agree on the sign, and span 0.22 eV, or 46% of r²SCAN+rVV10's value. RPBE, without dispersion, has the opposite sign to r²SCAN+rVV10."}, {"quantity": "reaction energy before anything leaves", "definition": "The energy of the path's end less that of the reactants apart.", "eV": {"r²SCAN+rVV10": -1.01, "HSE06-D3(BJ)": -1.19, "rev-vdW-DF2": -0.93, "RPBE": 0.67}, "agreement": "The slab's 3 methods with dispersion agree on the sign, and span 0.26 eV, or 26% of r²SCAN+rVV10's value. RPBE, without dispersion, has the opposite sign to r²SCAN+rVV10."}, {"quantity": "desorption energy of what leaves", "definition": "The energy of the products apart less that of the path's end. It includes the surface's relaxation afterwards, and no barrier to it was searched for.", "eV": {"r²SCAN+rVV10": 0.52, "HSE06-D3(BJ)": 0.56, "rev-vdW-DF2": 0.51, "RPBE": -0.11}, "agreement": "The slab's 3 methods with dispersion agree on the sign, and span 0.05 eV, or 10% of r²SCAN+rVV10's value. RPBE, without dispersion, has the opposite sign to r²SCAN+rVV10.", "zero_point_term_to_add_eV": {"r²SCAN+rVV10": -0.02}}], "rate_constants": {"about": "log₁₀ of rates in s⁻¹ over one saddle at one site, by harmonic transition-state theory. Each takes its method's energies, and r²SCAN+rVV10's quantum vibrations of the atoms that the zero-point terms cover, with those under 50 cm⁻¹ raised to that. The spread is that of the methods with dispersion. It isn't the whole error, since tunnelling, other paths, anharmonic motion and the other atoms' entropy are left out. None is given where a barrier is too low for the theory, or from a molecule that the method binds by under 3kT. They haven't been checked against measurements, and aren't rates of growth or etching.", "tables": [{"of": "From the adsorbed complex over the saddle. The molecule can desorb instead, so this doesn't rank gases by how readily they react.", "rates": [{"celsius": 100, "log10_per_second": {"r²SCAN+rVV10": -18.1, "HSE06-D3(BJ)": -21.0, "rev-vdW-DF2": -15.8, "RPBE": null}, "spread_in_decades": 5.2}, {"celsius": 200, "log10_per_second": {"r²SCAN+rVV10": -11.7, "HSE06-D3(BJ)": -14.0, "rev-vdW-DF2": -9.9, "RPBE": null}, "spread_in_decades": 4.1}, {"celsius": 300, "log10_per_second": {"r²SCAN+rVV10": -7.5, "HSE06-D3(BJ)": -9.4, "rev-vdW-DF2": -6.0, "RPBE": null}, "spread_in_decades": 3.4}, {"celsius": 400, "log10_per_second": {"r²SCAN+rVV10": -4.6, "HSE06-D3(BJ)": -6.2, "rev-vdW-DF2": -3.3, "RPBE": null}, "spread_in_decades": 2.9}]}, {"of": "Backwards from the path's end over the saddle. The molecule can desorb instead, so this doesn't rank gases by how readily they react.", "rates": [{"celsius": 100, "log10_per_second": {"r²SCAN+rVV10": -21.9, "HSE06-D3(BJ)": -25.6, "rev-vdW-DF2": -19.8, "RPBE": null}, "spread_in_decades": 5.8}, {"celsius": 200, "log10_per_second": {"r²SCAN+rVV10": -15.0, "HSE06-D3(BJ)": -17.9, "rev-vdW-DF2": -13.3, "RPBE": null}, "spread_in_decades": 4.6}, {"celsius": 300, "log10_per_second": {"r²SCAN+rVV10": -10.5, "HSE06-D3(BJ)": -12.9, "rev-vdW-DF2": -9.1, "RPBE": null}, "spread_in_decades": 3.8}, {"celsius": 400, "log10_per_second": {"r²SCAN+rVV10": -7.4, "HSE06-D3(BJ)": -9.4, "rev-vdW-DF2": -6.2, "RPBE": null}, "spread_in_decades": 3.2}]}]}, "notes": ["A separate search over sites and conformers found no product of this equation alone that lies more than 0.05 eV below this path's.", "HSE06-D3(BJ)'s exact exchange is on VASP's coarser grid (PRECFOCK = Fast). "], "states": {"about": "All of these are r²SCAN+rVV10's, unless a key names another method. An atom's number is its place in the cell, and a bonded neighbour is any atom within about 1.3 times the sum of the covalent radii, which at a saddle can be a mere contact. Energies count from the surface before the step, with any arriving gas far away. An imaginary wavenumber is from DFT's curvature along a direction that the optimiser's model gave, so its size is roughly a lower limit. Stiff vibrations are the harmonic ones above 1300 cm⁻¹, of the atoms around the reacting bonds alone. A slab's gap and edges are those of the whole thin slab at its k-points, surface states and underside included, so they aren't the material's own. Where a molecule has no bound empty level, its LUMO is a state of its box. The dipole is the whole cell's, and is positive where its positive end is on top. Bader's charges are from VASP's smooth valence density, in basins that critic2 found, and in tests lay up to 0.23 e from those of our DFT code (about 6% of Si's, and 10% of H's). Bader's charges are left out where their basins were doubtful, and on a slab with covalent bonds between like atoms, where their signs can mislead. Hirshfeld's are on another scale, and are usually several times smaller. ", "in_order": [{"state": "the surface before the step", "is": "a minimum", "lengths_Å": {"O114–H135": 0.96}, "stiff_vibrations_per_cm": [3807], "bonded_neighbours_Å": {"O114": "H135 0.96, Al110 1.83, Al100 1.94", "H135": "O114 0.96"}, "bader_charges_e": {"O114": -1.45, "H135": 0.61}, "hirshfeld_charges_e": {"O114": -0.26, "H135": 0.15}, "gap_eV": {"r²SCAN+rVV10": 4.97, "HSE06-D3(BJ)": 5.65}, "band_edges_from_the_vacuum_eV": {"r²SCAN+rVV10": {"highest_filled": -5.57, "lowest_empty": -0.6}, "HSE06-D3(BJ)": {"highest_filled": -6.32, "lowest_empty": -0.67}}, "dipole_e_Å": 0.85}, {"state": "the arriving gas", "is": "a molecule of PC₆H₁₈N₃", "lengths_Å": {"P155–N166": 1.74}, "bonded_neighbours_Å": {"P155": "N157 1.70, N175 1.70, N166 1.74", "N166": "C167 1.46, C165 1.46, P155 1.74"}, "hirshfeld_charges_e": {"P155": 0.23, "N166": -0.14}, "homo_lumo_gap_eV": {"r²SCAN+rVV10": 4.5, "HSE06-D3(BJ)": 4.8}}, {"state": "the adsorbed complex", "is": "a minimum off the path, the lowest that was found with the gas whole, which may lie at another site", "energy_eV": -0.84, "lengths_Å": {"P155–N166": 1.73, "P155–H135": 2.33, "P155–H141": 2.76}, "bonded_neighbours_Å": {"H135": "O114 0.97", "H141": "O121 0.96", "P155": "N157 1.69, N175 1.69, N166 1.73", "N166": "C167 1.46, C165 1.46, P155 1.73"}, "bader_charges_e": {"H135": 0.63, "H141": 0.63, "P155": 2.08, "N166": -1.44, "sum over the atoms from the gas": 0.06}, "hirshfeld_charges_e": {"H135": 0.09, "H141": 0.13, "P155": 0.31, "N166": -0.14}, "gap_eV": {"r²SCAN+rVV10": 4.06, "HSE06-D3(BJ)": 4.49}, "dipole_e_Å": 1.05}, {"state": "the path's start", "is": "a minimum", "energy_eV": -0.66, "lengths_Å": {"H135–N166": 2.18, "P155–O114": 3.71, "O114–H135": 0.97, "P155–N166": 1.73}}, {"state": "the saddle", "is": "a saddle", "energy_eV": 1.39, "lengths_Å": {"H135–N166": 1.02, "P155–O114": 1.89, "O114–H135": 2.29, "P155–N166": 2.36}, "angles_deg": {"O114–H135–N166": 110, "P155–N166–H135": 92, "H135–O114–P155": 76, "N166–P155–O114": 82}, "bonded_neighbours_Å": {"O114": "Al110 1.84, Al100 2.00, P155 1.89", "H135": "N166 1.02", "P155": "N157 1.73, N175 1.78, O114 1.89", "N166": "H135 1.02, C167 1.47, C165 1.47"}, "bader_charges_e": {"O114": -1.5, "H135": 0.52, "P155": 1.86, "N166": -1.17}, "hirshfeld_charges_e": {"O114": -0.3, "H135": 0.09, "P155": 0.37, "N166": -0.07}, "gap_eV": {"r²SCAN+rVV10": 2.86, "HSE06-D3(BJ)": 3.78}, "dipole_e_Å": 1.13}, {"state": "the path's end", "is": "a minimum", "energy_eV": -1.01, "lengths_Å": {"H135–N166": 1.02, "P155–O114": 1.62, "O114–H135": 5.67, "P155–N166": 5.97}, "bonded_neighbours_Å": {"O114": "P155 1.62, Al110 1.86, Al100 2.09", "H135": "N166 1.02", "P155": "O114 1.62, N175 1.72, N157 1.73", "N166": "H135 1.02, C165 1.45, C167 1.45"}, "bader_charges_e": {"O114": -1.59, "H135": 0.48, "P155": 2.14, "N166": -1.2}, "hirshfeld_charges_e": {"O114": -0.24, "H135": 0.08, "P155": 0.33, "N166": -0.16}, "gap_eV": {"r²SCAN+rVV10": 4.18, "HSE06-D3(BJ)": 4.74}, "dipole_e_Å": 0.76}, {"state": "the surface after the step", "is": "a minimum", "lengths_Å": {"P155–O114": 1.62}, "bonded_neighbours_Å": {"O114": "P155 1.62, Al110 1.86, Al100 2.09", "P155": "O114 1.62, N175 1.70, N157 1.74"}, "bader_charges_e": {"O114": -1.59, "P155": 2.15}, "hirshfeld_charges_e": {"O114": -0.24, "P155": 0.33}, "gap_eV": {"r²SCAN+rVV10": 4.16, "HSE06-D3(BJ)": 4.62}, "band_edges_from_the_vacuum_eV": {"r²SCAN+rVV10": {"highest_filled": -4.8, "lowest_empty": -0.64}, "HSE06-D3(BJ)": {"highest_filled": -5.41, "lowest_empty": -0.79}}, "dipole_e_Å": 0.86}, {"state": "the leaving gas", "is": "a molecule of C₂H₇N", "lengths_Å": {"H135–N166": 1.01}, "bonded_neighbours_Å": {"H135": "N166 1.01", "N166": "H135 1.01, C165 1.45, C167 1.45"}, "bader_charges_e": {"H135": 0.4, "N166": -1.14}, "hirshfeld_charges_e": {"H135": 0.1, "N166": -0.17}, "homo_lumo_gap_eV": {"r²SCAN+rVV10": 5.13, "HSE06-D3(BJ)": 5.61}}]}, "structures": {"about": "Positions in Å of the reacting groups and the atoms that hold them, with the vacuum along +z. The slab is periodic in its plane, so two bonded atoms may be printed a cell apart. The minima and saddles are r²SCAN+rVV10's.", "the path's start": "Al100 1.78 5.19 11.41; Al110 2.68 7.82 11.70; O114 1.49 6.74 12.62; H135 1.79 6.50 13.51; P155 0.35 6.00 16.07; C156 -0.47 3.51 15.78; N157 0.65 4.40 15.53; C158 1.93 3.70 15.43; H159 -0.46 3.08 16.79; H160 -0.45 2.69 15.05; H161 -1.41 4.07 15.66; H162 1.78 2.86 14.74; H163 2.29 3.29 16.39; H164 2.68 4.34 14.98; C165 3.04 6.50 16.50; N166 1.86 6.75 15.68; C167 1.70 8.20 15.51; H168 3.95 6.81 15.96; H169 3.00 7.07 17.44; H170 3.15 5.44 16.75; H171 0.81 8.42 14.91; H172 1.62 8.72 16.48; H173 2.56 8.61 14.97; C174 -0.45 6.86 18.50; N175 0.25 5.83 17.76; C176 1.04 4.95 18.61; H177 -1.05 7.46 17.81; H178 -1.13 6.41 19.24; H179 0.23 7.53 19.03; H180 1.47 4.14 18.02; H181 1.86 5.48 19.12; H182 0.40 4.51 19.38", "the saddle": "Al100 1.80 5.18 11.48; Al110 2.65 7.76 11.77; O114 1.65 6.64 12.83; H135 3.57 6.48 14.08; P155 1.07 7.03 14.59; C156 -0.75 5.38 15.63; N157 0.55 5.43 14.98; C158 1.38 4.28 15.31; H159 -0.68 5.34 16.73; H160 -1.29 4.49 15.29; H161 -1.34 6.25 15.35; H162 0.78 3.37 15.15; H163 1.73 4.27 16.35; H164 2.22 4.22 14.62; C165 4.10 5.69 15.87; N166 3.35 6.67 15.06; C167 3.79 8.02 15.41; H168 5.17 5.94 15.85; H169 3.76 5.71 16.91; H170 3.97 4.69 15.47; H171 3.28 8.76 14.78; H172 3.53 8.23 16.45; H173 4.88 8.13 15.30; C174 0.72 9.09 16.36; N175 0.97 7.67 16.24; C176 1.30 7.06 17.51; H177 0.48 9.49 15.37; H178 -0.13 9.29 17.02; H179 1.59 9.64 16.76; H180 1.50 6.00 17.38; H181 2.18 7.52 17.99; H182 0.46 7.17 18.22", "the path's end": "Al100 1.80 5.15 11.42; Al110 2.70 7.79 11.72; O114 1.68 6.69 12.82; H135 6.98 7.77 14.51; P155 1.41 7.04 14.37; C156 -0.41 5.63 15.76; N157 0.84 5.53 15.01; C158 1.60 4.35 15.41; H159 -0.23 5.66 16.84; H160 -1.05 4.77 15.54; H161 -0.94 6.54 15.46; H162 0.95 3.47 15.34; H163 1.96 4.42 16.45; H164 2.44 4.19 14.73; C165 8.17 6.81 15.83; N166 7.22 7.85 15.50; C167 7.75 9.18 15.76; H168 9.16 6.94 15.34; H169 8.36 6.80 16.91; H170 7.77 5.83 15.55; H171 7.02 9.94 15.47; H172 7.94 9.30 16.83; H173 8.70 9.39 15.22; C174 3.05 8.52 15.87; N175 2.96 7.31 15.05; C176 3.95 6.31 15.46; H177 2.34 9.26 15.50; H178 2.85 8.32 16.93; H179 4.06 8.93 15.80; H180 4.00 5.51 14.73; H181 4.94 6.79 15.51; H182 3.74 5.90 16.46"}, "notes_on_the_results": {"doubts": ["Another proposed path, which might be lower, came to nothing in DFT. The path has a hump, at which no saddle was found."]}, "run_times": ["search for the step's paths with the learned potential PET-MAD and D3(BJ) (182 atoms): 7,072 s on 16 vCPUs (AMD EPYC).", "first guesses at the step's saddles with the learned potential PET-MAD and D3(BJ) (182 atoms): 719 s on 16 vCPUs (AMD EPYC).", "searches for saddles and their ends with a learned potential, and not DFT, 3 runs (182 atoms): 70 to 262 s each on one shared H100.", "turning groups about their bonds, with no energies: 4 s on 4 vCPUs (AMD EPYC).", "relaxations with a learned potential, and not DFT, 2 runs (172 to 182 atoms): 29 to 38 s each on one shared H100.", "checks of the proposed structures with the learned potential PET-MAD and D3(BJ), 2 runs (182 atoms): 106 to 268 s each on 8 vCPUs (AMD EPYC, Intel Xeon).", "r²SCAN+rVV10 relaxation in VASP, with the learned potential PET-MAD choosing the steps, 12 runs (154 to 182 atoms): 395 to 838 s each on 32 vCPUs (AMD EPYC, Intel Xeon).", "r²SCAN+rVV10 single point in VASP, after a rough start in RPBE, 15 runs (154 to 182 atoms): 266 to 876 s each on 32 vCPUs (AMD EPYC, Intel Xeon).", "r²SCAN+rVV10 relaxation of a molecule in VASP, with the learned potential PET-MAD choosing the steps, 3 runs (10 to 28 atoms): 94 to 3,117 s each on 8 vCPUs (AMD EPYC).", "r²SCAN+rVV10 single point of a molecule in VASP, after a rough start in RPBE, 3 runs (10 to 28 atoms): 111 to 299 s each on 8 vCPUs (AMD EPYC).", "r²SCAN+rVV10 search for saddles and their ends in VASP, with the learned potential PET-MAD choosing the steps (182 atoms): 67,617 s on 32 vCPUs (AMD EPYC).", "search for the lowest product with the learned potential PET-MAD and D3(BJ) (182 atoms): 896 s on 16 vCPUs (AMD EPYC).", "relaxations with the learned potential PET-MAD and D3(BJ) (172 atoms): 613 s on 16 vCPUs (AMD EPYC).", "rev-vdW-DF2 single point of a molecule in VASP, after a rough start in RPBE, 2 runs (10 to 28 atoms): 44 to 2,263 s each on 8 vCPUs (AMD EPYC, Intel Xeon).", "RPBE single point of a molecule in VASP, after a rough start in RPBE, 2 runs (10 to 28 atoms): 24 to 816 s each on 8 vCPUs (AMD EPYC, Intel Xeon).", "HSE06-D3(BJ) single point of a molecule in VASP, after a rough start in RPBE, 2 runs (10 to 28 atoms): 53 to 118 s each on 8 vCPUs (AMD EPYC).", "rev-vdW-DF2 single point in VASP, after a rough start in RPBE, 5 runs (154 to 182 atoms): 321 to 694 s each on 16 vCPUs (AMD EPYC, Intel Xeon).", "RPBE single point in VASP, after a rough start in RPBE, 5 runs (154 to 182 atoms): 199 to 686 s each on 16 vCPUs (AMD EPYC).", "HSE06-D3(BJ) single point in VASP, after a rough start in RPBE, 5 runs (154 to 182 atoms): 537 to 1,431 s each on 32 vCPUs (AMD EPYC, Intel Xeon).", "r²SCAN+rVV10 force constants by finite differences in VASP, 5 runs (154 to 182 atoms): 2,250 to 13,158 s each on 32 vCPUs (AMD EPYC, Intel Xeon).", "r²SCAN+rVV10 force constants by finite differences in VASP, 2 runs (10 to 28 atoms): 2,309 to 4,746 s each on 8 vCPUs (AMD EPYC)."]}